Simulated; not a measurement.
{"formula": "NiPt3", "space_group": "P4/mmm", "property": "phonon spectrum", "method": {"name": "harmonic phonons by finite displacements in r²SCAN", "program": "The DFT code for the forces and phonopy 4.13 for the interpolation, with our own scripts for the force constants and sums", "known_error": "In our tests on crystals that r²SCAN makes magnetic metals, the highest optical frequency at Γ, without any longitudinal shift, was typically 4% from the measured one and at worst 19% (12 crystals), but it gave a stable ferromagnet (hcp Co) a large imaginary mode in two programs."}, "notes": ["The force constants are from frozen waves at 12 distinct wavevectors, on a superlattice that is at least 10 Å across.", "The electrons are smeared by 0.15 eV, which weakens any anomaly that comes from the Fermi surface.", "The sums over the modes are given whether or not the crystal survives to each temperature, and leave out anharmonicity, thermal expansion, the electrons' part and the spins' part.", "The k-points can move a metal's low modes far: in our tests a denser mesh raised one by half in one metal, and made a large imaginary one real in another.", "The spectrum is that of this magnetic state, and weak moments that the real metal lacks could hide an instability.", "An instability that the Fermi surface causes between the calculated wavevectors could be missed, as could a weak one to a uniform strain.", "The Debye temperature is that of a Debye spectrum with the same mean frequency, and can lie far from the usual one, which rests on the sound waves.", "The dispersion's lines are in the reciprocal axes of the conventional cell, and run from Γ up to the wave that doubles the primitive cell. A point with * is interpolated, which is least sure for the lowest branches, and can make a real mode imaginary.", "The values leave out spin–orbit coupling.", "The remaining notes are on the crystal's structure and ground state.", "r²SCAN can give a metal moments that are too large, or that the real one lacks, and can choose the wrong order."], "structure": {"cell": {"a": 2.744, "c": 7.564}, "sites": [["Ni", "1a", 0, 0, 0], ["Pt", "1b", 0, 0, 0.5], ["Pt", "2h", 0.5, 0.5, 0.2284]], "relaxed_in": "r²SCAN", "starting_structure": "a calculated one from the Alexandria database"}, "values": {"has_imaginary_modes": false, "highest_frequency_cm-1": 247, "optical_frequencies_at_gamma_cm-1": [79, 79, 87, 87, 134, 156, 185, 185, 244], "frequencies_at_zone_boundary_cm-1": {"Z": [46, 46, 53, 53, 79, 95, 100, 100, 166, 188, 188, 247], "X": [78, 81, 82, 85, 93, 98, 150, 174, 175, 175, 231, 238], "R": [80, 88, 89, 93, 103, 103, 147, 176, 179, 183, 230, 242], "M": [109, 112, 113, 136, 136, 163, 163, 166, 166, 227, 227, 228], "A": [112, 115, 117, 145, 145, 151, 151, 178, 178, 226, 226, 232]}, "dispersion_cm-1": {"(ζ, 0, 0)": {"ζ = 0": [0, 0, 0, 79, 79, 87, 87, 134, 156, 185, 185, 244], "ζ = 1/8*": [32, 40, 63, 81, 87, 87, 88, 136, 156, 185, 194, 244], "ζ = 1/4": [57, 70, 85, 86, 88, 98, 121, 145, 155, 183, 212, 241], "ζ = 3/8*": [73, 80, 81, 87, 91, 100, 153, 161, 165, 178, 226, 238], "ζ = 1/2": [78, 81, 82, 85, 93, 98, 150, 174, 175, 175, 231, 238]}, "(ζ, ζ, 0)": {"ζ = 0": [0, 0, 0, 79, 79, 87, 87, 134, 156, 185, 185, 244], "ζ = 1/8*": [42, 52, 77, 85, 89, 91, 97, 132, 155, 193, 194, 242], "ζ = 1/4": [81, 81, 91, 99, 116, 125, 128, 150, 150, 205, 209, 234], "ζ = 3/8*": [102, 104, 116, 127, 138, 150, 155, 156, 168, 221, 221, 232], "ζ = 1/2": [109, 112, 113, 136, 136, 163, 163, 166, 166, 227, 227, 228]}, "(0, 0, ζ)": {"ζ = 0": [0, 0, 0, 79, 79, 87, 87, 134, 156, 185, 185, 244], "ζ = 1/8*": [14, 14, 23, 74, 74, 90, 90, 130, 158, 185, 185, 245], "ζ = 1/4*": [27, 27, 45, 67, 67, 95, 95, 119, 162, 186, 186, 246], "ζ = 3/8*": [38, 38, 59, 59, 66, 99, 99, 105, 165, 188, 188, 247], "ζ = 1/2": [46, 46, 53, 53, 79, 95, 100, 100, 166, 188, 188, 247]}}, "density_of_states": {"bin_width_cm-1": 20, "percent_of_modes": [0, 1, 3, 8, 18, 16, 9, 14, 8, 6, 6, 12, 1]}, "mean_frequency_cm-1": 139, "mean_frequency_by_element_cm-1": {"Ni": 200, "Pt": 119}, "debye_temperature_of_the_mean_frequency_K": 268, "widest_gap_cm-1": 0, "zero_point_energy_meV_per_atom": 25.9, "vibrational_free_energy_meV_per_atom": {"50 K": 25, "100 K": 21, "200 K": -2, "298 K": -35, "600 K": -182, "1000 K": -436}, "vibrational_entropy_J_per_K_mol_atoms": {"50 K": 4.3, "100 K": 13.7, "200 K": 28.1, "298 K": 37.4, "600 K": 54.4, "1000 K": 67.1}, "isochoric_heat_capacity_J_per_K_mol_atoms": {"50 K": 9.1, "100 K": 17.8, "200 K": 22.7, "298 K": 23.9, "600 K": 24.7, "1000 K": 24.8}, "isochoric_specific_heat_at_298_K_J_per_g_K": 0.148, "mean_on_site_force_constant_N_per_m": {"Ni": 145, "Pt": 183}, "rms_displacement_along_one_axis_at_298_K_Å": {"Ni": 0.071, "Pt": 0.065}, "rms_displacement_along_one_axis_at_0_K_Å": {"Ni": 0.04, "Pt": 0.029}, "rms_displacement_by_axis_at_298_K_Å": {"Ni": {"c": 0.066, "perpendicular to c": 0.073}, "Pt": {"c": 0.067, "perpendicular to c": 0.063}}}, "ground_state": {"method": "r²SCAN", "program": "dft", "energy_above_hull_meV_per_atom": 3, "magnetic_order": "ferromagnetic"}, "notes_on_the_results": {"notes": ["The zone's boundary is listed only where a wave doubles the cell. The softest mode there has 86% of its kinetic energy on Pt and 14% on Ni, and moves the atoms mostly perpendicular to c.", "The spectrum has no gap wider than 6 cm⁻¹.", "The forces are those of its calculated ferromagnetic order at 0 K."]}, "run_times": {"this_property": ["r²SCAN single point (4 atoms, 3,072 k-points, spin-polarised): 33 s on 4 vCPUs (AMD EPYC).", "r²SCAN single point, 28 runs (spin-polarised): from 61 s (4 atoms, 3,072 k-points) to 6.9 min (16 atoms, 768 k-points) on 16 vCPUs (AMD EPYC), summing to 98 min.", "phonopy, phonon spectrum and thermal properties from given force constants (4 atoms): 2 s on 4 vCPUs (AMD EPYC).", "phonopy, phonon density of states from given force constants (4 atoms): 2 s on 4 vCPUs (AMD EPYC).", "phonopy, phonon dispersion from given force constants (4 atoms): 2 s on 4 vCPUs (AMD EPYC).", "Together these used 26 vCPU-hours."]}}